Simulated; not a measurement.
{"formula": "C4H8Li2O8", "space_group": "P-1", "property": "point defect", "of": {"defect": "O vacancy", "site": ["O", "2i", 0.4654, 0.0236, 0.7185]}, "method": {"name": "HSE06 supercell at one k-point, with the atoms held where r²SCAN+rVV10 left them after a search in PBEsol, and corrected for its size", "program": "VASP 6.6.1, with our DFT code for the band gap and the permittivities, and pydefect 0.10.1 for the correction", "known_error": "Seven anion vacancies' levels were 0.5 eV from measured ones on average."}, "notes": ["Only the nearest neighbours are listed, so longer bonds may be left out.", "The remaining notes are on the crystal's structure and ground state.", "The gap in r²SCAN+rVV10 is typically 20 to 30% too narrow, by our tests."], "caution": "Some of these results are doubtful; see the notes after them.", "structure": {"cell": {"a": 6.07, "b": 7.18, "c": 8.918, "alpha": 103.93, "beta": 91.16, "gamma": 100.55}, "sites": [["Li", "2i", 0.1472, 0.3957, 0.395], ["Li", "2i", 0.1608, 0.0025, 0.7727], ["H", "2i", 0.0984, 0.2337, 0.1085], ["H", "2i", 0.1371, 0.7062, 0.8523], ["H", "2i", 0.1344, 0.5829, 0.1282], ["H", "2i", 0.2226, 0.1633, 0.5191], ["H", "2i", 0.2565, 0.9187, 0.1267], ["H", "2i", 0.4497, 0.3071, 0.5526], ["H", "2i", 0.4684, 0.4872, 0.1985], ["H", "2i", 0.4582, 0.0728, 0.3495], ["C", "2i", 0.1028, 0.7469, 0.3566], ["C", "2i", 0.2496, 0.6754, 0.2253], ["C", "2i", 0.3807, 0.8447, 0.1669], ["C", "2i", 0.4948, 0.2369, 0.9741], ["O", "2i", 0.0096, 0.1282, 0.6586], ["O", "2i", 0.0128, 0.7554, 0.812], ["O", "2i", 0.1002, 0.6702, 0.4693], ["O", "2i", 0.2851, 0.1837, 0.9679], ["O", "2i", 0.3381, 0.2349, 0.4668], ["O", "2i", 0.3872, 0.5641, 0.2811], ["O", "2i", 0.3858, 0.6446, 0.9132], ["O", "2i", 0.4654, 0.0236, 0.7185]], "relaxed_in": "r²SCAN+rVV10", "starting_structure": "a measured one from the Crystallography Open Database"}, "values": {"host_band_gap_eV": 6.45, "stable_charges": null, "transition_levels": [{"charges": "+2/+1", "above_valence_band_eV": 0.36, "below_conduction_band_eV": 6.09}, {"charges": "+1/0", "above_valence_band_eV": 0.76, "below_conduction_band_eV": 5.69}, {"charges": "0/-2", "above_valence_band_eV": null, "below_conduction_band_eV": null}]}, "ground_state": {"method": "r²SCAN+rVV10", "program": "our DFT code", "energy_above_hull_meV_per_atom": 91, "magnetic_order": "none"}, "notes_on_the_results": {"notes": ["Charges from +2 to −2 were calculated, in a supercell of 88 atoms whose images lie 8.5 Å apart. There, at one mean-value k-point, away from Γ, VASP relaxed eleven defect structures with PBEsol, and then, with r²SCAN+rVV10, the best at each charge that the defect held. A relaxation stops, often at its first step in the second functional, once it is predicted to gain under 4 meV more in the first or 8 meV in the second, and that gain is counted. One that runs out of steps may have up to 50 meV left. The size correction (after Kumagai and Oba) uses a static permittivity of 3.9 to 4.7 by axis. Of three sites it is on the one that is lowest at a charge of 0, by 1.51 and 2.52 eV in PBEsol. Its other charges were started only there, and on another site its levels may differ. Of the eight sites that O has, only three were calculated.", "VASP then ran HSE06 on five of the defect's structures and on the perfect cell, with the atoms held. Those are the states that were stable in r²SCAN or might become so, and the hybrid hasn't tested any other charge. The valence-band top is the perfect cell's highest level, moved by r²SCAN's step from its k-point to the true top, and the gap of 6.4 eV is HSE06's by our DFT code.", "The study in r²SCAN has these doubts. At a charge of −2, but for the move of the conduction-band bottom to HSE06's, electrons are bound hardly more deeply than in the perfect crystal, if at all, and may lie on the host. So that charge isn't counted. Whether a charge more negative than 0 is stable isn't known, since that turns on an energy that this method can't give. The hybrid ran only on its structures, so a level beside a charge of −2 isn't settled here either.", "As the Fermi level rises through the gap, the defect's charge seems to go from +2 to +1, then 0, then −2. (+2/+1) lies 0.36 eV above the valence-band top and 6.09 eV below the conduction-band bottom. (+1/0) lies 0.76 eV above the valence-band top and 5.69 eV below the conduction-band bottom. (0/−2) isn't settled, and came out 5.70 eV above the valence-band top and 0.74 eV below the conduction-band bottom. It takes more than one electron at once (negative U), and there the charge −1 lies 0.47 eV higher.", "Counting from the valence-band top, the study from r²SCAN+rVV10's energies, in the same gap, has (+2/+1) at 0.40 eV; (+1/0) at 0.80 eV; (0/−2) at 5.60 eV. Not all of that study's levels are settled.", "At a charge of 0, one H atom nearby moves 1.1 Å, into the empty site, and then has 1 C at 1.10 Å. At a charge of +1, with one unpaired electron and 65% of the atoms' spin on one C, one H atom nearby moves 1.4 Å towards the site, and then has 1 C at 1.09 Å, while one other H atom moves 0.9 Å away from the site, and 4 atoms have between them formed 2 H–O bonds of 0.97 to 1.07 Å. At a charge of −2, one H atom nearby moves 1.1 Å towards the site, and then has 1 O at 0.99 Å, while 3 other H atoms move 0.6 to 0.8 Å, and 6 atoms have between them formed 1 H–O bond of 1.07 Å, 1 C–H bond of 1.10 Å and 1 C–C bond of 1.64 Å. At a charge of +2, its nearest H (at first 0.99 Å away) moves about 0.9 Å outwards, and 4 atoms have between them formed 2 H–O bonds of 0.97 to 1.20 Å.", "In the study in r²SCAN, the last hole at a charge of +2 and +1 is bound hardly more deeply, if at all, than one that traps itself in the perfect crystal, which gains 1.21 eV with its self-interaction avoided. So it may belong or pass to the host, and those charges may not be stable. HSE06 often makes so wide a gap too narrow, by a few tenths of an eV or, in the widest, by over 2 eV, so levels may lie further from one edge or both than is given, and one just inside the true gap may be missed."]}, "run_times": {"this_property": ["Our DFT code, r²SCAN single point, 2 runs (44 atoms): 9 s (36 k-points) and 15 s (120 k-points) on 16 vCPUs (AMD EPYC).", "Our DFT code, r²SCAN single point with band energies, 3 runs (44 atoms, 36 k-points): from 9 s (bands at 15 k-points) to 19 s (bands at 103 k-points) on 16 vCPUs (AMD EPYC), summing to 41 s.", "Our DFT code, HSE06 single point with band energies (44 atoms, 18 k-points, bands at 4 k-points): 2.2 min on 16 vCPUs (Intel Xeon).", "Our DFT code, r²SCAN single point with band energies (44 atoms, 60 k-points, bands at 4 k-points): 13 s on 16 vCPUs (Intel Xeon).", "Our DFT code, r²SCAN DFPT Γ-point phonons, permittivity and Born charges with their ground state (44 atoms, 36 k-points, further k-points of its own for the field's response): 2.7 min on 16 vCPUs (Intel Xeon).", "pydefect, finite-size charge corrections, 18 runs: 2 to 3 s each on 4 vCPUs, summing to 37 s.", "Its runs, timed or not, include those on the perfect crystal, and the semilocal search for the defect's structures."]}}